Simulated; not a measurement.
{"formula": "La3AgO6", "space_group": "P2/m", "property": "relaxed structure and formation energy", "method": {"name": "r²SCAN", "program": "dft", "known_error": "On oxides and halides in our tests, it missed measured formation enthalpies by 0.07 eV per atom and volumes by 1% on average. Its competing phases and elements may have used one too. Put on one zero, their energies agreed within 0.13 meV per atom in nine of ten, but about one magnetic run in fifty ended in another state."}, "notes": ["The hull is built from a list of measured and predicted phases of these elements, in the same method. Most of those were relaxed by a learned potential and then loosely by DFT, which in a few left the potential's cell as it was.", "In our tests the cohesive energies of 22 transition metals missed by 0.4 eV per atom on average, and a compound carries its elements' errors in proportion.", "A label such as La1 counts that element's sites, in the structure's order.", "The formation energy is relative to fcc Ag, double hcp La and O₂ molecules.", "In our tests on oxides and fluorides of Cu or Ag that is beyond divalent, the gap in r²SCAN was typically 45 to 65% narrower than HSE06's, which may itself be too wide."], "values": {"formation_energy_eV_per_atom": -2.862, "energy_above_hull_meV_per_atom": 0, "cohesive_energy_eV_per_atom": 6.03, "band_gap_eV": 1.42, "gap_is_direct": false, "least_direct_gap_eV": 1.53, "density_g_per_cm3": 6.65, "volume_Å3_per_atom": 15.49, "magnetic_order": "none", "dimensions_of_bonding": 3, "is_polar": false, "nearest_neighbours_Å": {"Ag–O": 2.0, "La–O": 2.33}, "neighbours": {"Ag": "4 O at 2.00 Å [AgO₄ square]", "La1": "8 O (4 at 2.47 and 4 at 2.67 Å) [LaO₈ cube]", "La2": "8 O (6 at 2.33 to 2.50 and 2 at 3.04 Å) [LaO₈ cube]", "O1": "4 La (2 at 2.33 and 2 at 2.47 Å)", "O2": "1 Ag at 2.00 Å and 4 La (3 at 2.48 to 2.67 and 1 at 3.04 Å)"}, "shortest_distances_of_other_pairs_Å": {"Ag–La": 3.45, "La–La": 3.49, "Ag–Ag": 3.98}, "lowest_mixture_of_other_formulas": [{"formula": "La2AgO4", "space_group": "I4/mmm", "share_of_atoms": 0.7, "formation_energy_eV_per_atom": -2.733, "structure_is_by_analogy": true}, {"formula": "La2O2(O2)", "space_group": "C2/m", "share_of_atoms": 0.3, "formation_energy_eV_per_atom": -3.141, "structure_is_by_analogy": true}], "energy_above_that_mixture_meV_per_atom": -6}, "structure": {"cell": {"a": 3.979, "b": 5.754, "c": 6.978, "beta": 104.16}, "sites": [["Ag", "1a", 0, 0, 0], ["La", "1c", 0, 0, 0.5], ["La", "2n", 0.3854, 0.5, 0.2258], ["O", "2l", 0.5, 0.2538, 0.5], ["O", "4o", 0.1375, 0.2487, 0.8332]], "relaxed_in": "r²SCAN", "before_relaxation": {"source": "a calculated one, made by putting other elements into a structure from the Materials Project or the Crystallography Open Database and relaxing it with the learned potential PET-OMat", "space_group": "P-1", "cell": {"a": 3.92, "b": 5.783, "c": 7.233, "alpha": 91.42, "beta": 102.62, "gamma": 90.75}, "sites": [["Ag", "1a", 0, 0, 0], ["La", "1b", 0, 0, 0.5], ["La", "2i", 0.3924, 0.4773, 0.2312], ["O", "2i", 0.1214, 0.7847, 0.8011], ["O", "2i", 0.1436, 0.2838, 0.8696], ["O", "2i", 0.4892, 0.7439, 0.4873]]}}, "notes_on_the_results": {"notes": ["DFT reaches this structure both by itself and after a learned potential has taken the relaxation's first steps. No distortion of lower symmetry was looked for, except any that an order of spins or orbitals brings, so the crystal may be unstable against one.", "The crystal's relaxation began in space group P-1 with 10 atoms in the primitive cell, and ended within 0.03 Å of the higher symmetry of space group P2/m.", "Through its 4 O, Ag shares edges with 6 La, and corners with 4 La. Through its 8 O, La1 shares edges with 2 Ag and 10 La, and corners with 4 La. Through its 8 O, La2 shares faces with 2 La, edges with 2 Ag and 7 La, and corners with 2 Ag and 2 La.", "Another structure of this formula, one from OQMD in space group P-1, lies 1 meV per atom above the crystal, which counts as a tie, and has nearly the same volume.", "No moments survive from a start with parallel spins.", "The band gap is indirect, from the zone-boundary point k = (0.5, 0, 0) to the zone-boundary point k = (0, 0.5, 0.5). The least direct gap lies at the zone-boundary point k = (0, 0.5, 0.5). Here k is in the reciprocal axes of the conventional cell."]}, "run_times": {"relaxation_and_ground_state": ["The learned potential PET-MAD, first guess at the structure, which DFT may not use (10 atoms): 13 s on 4 vCPUs (AMD EPYC).", "r²SCAN single point, 2 runs (10 atoms, 60 k-points, spin-polarised): 14 to 15 s each on 4 vCPUs (AMD EPYC).", "r²SCAN relaxation, 3 runs (10 atoms): from 11 s (256 k-points, 2 steps) to 16 s (60 k-points, 7 steps) on 16 vCPUs, summing to 39 s.", "r²SCAN relaxation (10 atoms, 40 k-points, 6 steps): 18 s on 4 vCPUs (AMD EPYC).", "r²SCAN single point with band energies (10 atoms, 60 k-points, bands at 224 k-points): 9 s on 16 vCPUs (AMD EPYC).", "r²SCAN single point with band energies, 2 runs (10 atoms, 60 k-points): 14 s (bands at 53 k-points) and 14 s (bands at 45 k-points) on 4 vCPUs (AMD EPYC).", "Together these used 19 vCPU-minutes."]}}